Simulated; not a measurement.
{"title": "Li dissolved in CoSi₂", "series": ["Guests in CoSi₂, between the sites", "Guests in CoSi₂, on the Co site", "Guests in CoSi₂, on the Si site", "Li in silicides, between the sites", "Li in silicides, on a metal's site", "Li in silicides, on a non-metal's site"], "method": "Plane-wave PAW DFT in our DFT code, in a neutral periodic cell of the ideal crystal, of fixed size, at 0 K, with no zero-point energy or spin–orbit coupling. The learned potential PET-OMat-S 1.0 proposed starting structures, and gives none of the values. r²SCAN relaxed them with quicker settings: a 2×2×2 k-mesh, a smearing of 0.2 eV, coarser grids, larger cores for a host's late metals, and plane waves that fade out around 390 eV. r²SCAN's energies are single points at those structures, on a 5×5×5 mesh (interpolated from a coarser one) with that cutoff at 510 eV and a search for lower electronic and magnetic states, and are extrapolated from a smearing of 0.1 eV to none. PBEsol, RPBE and optB86b-vdW gave single points on the coarse mesh, with spin only where r²SCAN has moments and with those structures stretched to each one's own lattice, and take r²SCAN's correction for the mesh.", "definitions": "A solution energy is that of putting one guest atom in the crystal, and is positive where that costs energy. The guest comes from body-centred cubic Li. A removed host atom goes to a reservoir at either of two limits. Each is where the host meets that pure element (hexagonal close-packed Co; diamond-cubic Si) or, if that comes first, where the other element's vacancies cost nothing. Each method has its own limits, which are named as in r²SCAN. These are outer bounds, which ignore antisites, the host's other compounds and any that the guest would form. A relaxation volume is by how much the defect would swell a free crystal, from the cell's pressure. The strain energy is roughly what that swelling would take off the solution energy, and hasn't been taken off. A route's highest saddle includes the making of any vacancy, and so is its activation energy in equilibrium, along its easiest direction. Routes and sites that aren't listed aren't compared, and may be lower.", "known_errors": "These solution energies haven't been checked against measurements. Interstitials' barriers in compounds haven't been checked against measurements. In compounds, activation energies were on average 51% off the measured ones, and 9 of 10 were too high. That misses our mark for the values. In tests, a final mesh 1.6 times as dense moved 9 solution energies by 0.03 eV on average (0.9% of their size, and 0.06 eV at most). Cells of twice the size moved 15 solution energies by 0.05 eV on average (1.4% of their size, and 0.19 eV at most). VASP in our DFT code's place moved 9 solution energies by 0.01 eV on average (0.3% of their size, and 0.03 eV at most).", "doubts": ["Some of these results are doubtful; see the notes after them."], "host": {"name": "CoSi₂", "structure": "fluorite", "space_group": "Fm-3m (225)", "r²SCAN lattice constants, Å": [5.316, 5.316, 5.316], "r²SCAN bulk modulus, GPa": 197, "supercell": "192 sites, at least 15.04 Å from their images", "formation energy, eV per atom": {"r²SCAN": -0.41, "PBEsol": -0.58, "RPBE": -0.41, "optB86b-vdW": -0.45}, "r²SCAN mean Bader charges, e": {"Co": -1.16, "Si": 0.58}, "r²SCAN chemical potentials, in eV from the pure elements'": {"Co-rich": {"Co": 0.0, "Si": -0.62}, "Si-rich": {"Co": -1.23, "Si": 0.0}}}, "sites": {"on the Co site": {"solution energy, eV": {"against pure Co": {"r²SCAN": 2.3, "PBEsol": 2.49, "RPBE": 2.29, "optB86b-vdW": 2.32}, "Co-rich": {"r²SCAN": 2.3, "PBEsol": 2.49, "RPBE": 2.29, "optB86b-vdW": 2.32}, "Si-rich": {"r²SCAN": 1.07, "PBEsol": 0.75, "RPBE": 1.05, "optB86b-vdW": 0.98}}, "agreement": "r²SCAN, PBEsol, RPBE and optB86b-vdW put its value against pure Co from 2.29 to 2.49 eV, a spread of 9% of r²SCAN's value.", "in r²SCAN": {"guest's nearest atoms' distances, Å": {"Si": [2.38, 2.38, 2.38, 2.38, 2.38, 2.38, 2.39, 2.39]}, "guest's Bader charge, e": 0.78, "guest's Bader volume, Å³": 2.5, "guest's moment, μB": 0.0, "relaxation volume, Å³": 3.9, "those distances in the perfect crystal, Å": {"Si": [2.3, 2.3, 2.3, 2.3, 2.3, 2.3, 2.3, 2.3]}, "guest's distance from the site, Å": 0.0, "largest move of a host atom, Å": 0.09, "strain energy of the fixed cell, eV": 0.0, "atoms around the guest (x y z from it, Å)": "Si 1.38 -1.38 1.38; Si 1.38 -1.37 -1.38; Si -1.38 -1.37 1.38; Si -1.37 1.38 -1.37; Si 1.37 1.38 -1.38; Si -1.38 1.38 1.38; Si -1.38 -1.38 -1.38; Si 1.38 1.38 1.38"}}, "on the Si site": {"solution energy, eV": {"against pure Si": {"r²SCAN": 1.6, "PBEsol": 1.7, "RPBE": 1.3, "optB86b-vdW": 1.32}, "Co-rich": {"r²SCAN": 0.99, "PBEsol": 0.83, "RPBE": 0.68, "optB86b-vdW": 0.65}, "Si-rich": {"r²SCAN": 1.6, "PBEsol": 1.7, "RPBE": 1.3, "optB86b-vdW": 1.32}}, "agreement": "r²SCAN, PBEsol, RPBE and optB86b-vdW put its value against pure Si from 1.30 to 1.70 eV, a spread of 25% of r²SCAN's value.", "in r²SCAN": {"guest's nearest atoms' distances, Å": {"Co": [2.34, 2.35, 2.35, 2.35], "Si": [2.67, 2.67, 2.67, 2.68, 2.68, 2.68]}, "guest's Bader charge, e": 0.83, "guest's Bader volume, Å³": 2.9, "guest's moment, μB": 0.0, "relaxation volume, Å³": 2.1, "those distances in the perfect crystal, Å": {"Co": [2.3, 2.3, 2.3, 2.3], "Si": [2.66, 2.66, 2.66, 2.66, 2.66, 2.66]}, "guest's distance from the site, Å": 0.0, "largest move of a host atom, Å": 0.05, "strain energy of the fixed cell, eV": 0.0, "atoms around the guest (x y z from it, Å)": "Co -1.36 -1.35 -1.35; Co 1.36 1.36 -1.35; Co -1.35 1.36 1.36; Co 1.36 -1.35 1.36; Si 0.00 0.00 -2.67; Si 0.00 -2.67 0.00; Si -2.67 0.00 0.00; Si 2.68 0.00 0.00; Si 0.00 2.68 0.00; Si 0.00 0.00 2.68"}}, "added, as an interstitial": {"solution energy, eV": {"r²SCAN": -0.16, "PBEsol": -0.24, "RPBE": -0.13, "optB86b-vdW": -0.18}, "agreement": "r²SCAN, PBEsol, RPBE and optB86b-vdW put it from -0.24 to -0.13 eV, a spread of 69% of r²SCAN's value.", "in r²SCAN": {"form": "The guest lies off the sites, 2.3 Å from the nearest.", "guest's nearest atoms' distances, Å": {"Si": [2.39, 2.39, 2.4, 2.4, 2.4, 2.4, 2.4, 2.4], "Co": [2.63, 2.63, 2.63, 2.63, 2.63, 2.63]}, "guest's Bader charge, e": 0.83, "guest's Bader volume, Å³": 2.4, "guest's moment, μB": 0.0, "relaxation volume, Å³": 4.7, "atoms around the guest (x y z from it, Å)": "Si 1.38 1.38 1.38; Si -1.38 -1.38 -1.38; Si -1.38 1.38 -1.38; Si -1.38 1.38 1.38; Si 1.38 1.38 -1.38; Si 1.38 -1.38 -1.38; Si 1.38 -1.38 1.38; Si -1.38 -1.38 1.38; Co 2.63 0.00 0.00; Co -2.63 0.00 0.00; Co 0.00 0.00 2.63; Co 0.00 -2.63 0.00; Co 0.00 2.63 0.00; Co 0.00 0.00 -2.63", "strain energy of the fixed cell, eV": 0.01}}}, "compared": {"Co-rich": {"lowest of these sites": {"r²SCAN": "interstitial", "PBEsol": "interstitial", "RPBE": "interstitial", "optB86b-vdW": "interstitial"}, "each route's highest saddle over the guest on its lowest site, eV": {"as an interstitial": {"r²SCAN": 2.59, "PBEsol": 2.6, "RPBE": 2.41, "optB86b-vdW": 2.53}, "by Si vacancies": {"r²SCAN": 4.41, "PBEsol": 4.24, "RPBE": 3.53, "optB86b-vdW": 3.88}}, "lowest of these routes": {"r²SCAN": "as an interstitial", "PBEsol": "as an interstitial", "RPBE": "as an interstitial", "optB86b-vdW": "as an interstitial"}}, "Si-rich": {"lowest of these sites": {"r²SCAN": "interstitial", "PBEsol": "interstitial", "RPBE": "interstitial", "optB86b-vdW": "interstitial"}, "each route's highest saddle over the guest on its lowest site, eV": {"as an interstitial": {"r²SCAN": 2.59, "PBEsol": 2.6, "RPBE": 2.41, "optB86b-vdW": 2.53}, "by Si vacancies": {"r²SCAN": 5.64, "PBEsol": 5.97, "RPBE": 4.76, "optB86b-vdW": 5.22}}, "lowest of these routes": {"r²SCAN": "as an interstitial", "PBEsol": "as an interstitial", "RPBE": "as an interstitial", "optB86b-vdW": "as an interstitial"}}}, "notes_on_the_results": {"doubts": ["The route by Si vacancies has doubts, which its own record lists."]}, "run_times": ["r²SCAN relaxation of the perfect supercell, in our DFT code (192 atoms): 121 s on 16 vCPUs (AMD EPYC).", "r²SCAN single points at the full cutoff, on the fine mesh with a search for lower electronic states, and on the coarse mesh, in our DFT code, 6 runs (192 to 193 atoms): 719 to 1,442 s each on 32 vCPUs (AMD EPYC, Intel Xeon).", "single points in PBEsol, RPBE, optB86b-vdW, in our DFT code, 4 runs (192 to 193 atoms): 211 to 2,288 s each on 8 vCPUs (AMD EPYC, Intel Xeon).", "relaxations of a reference crystal or molecule in each functional, in our DFT code, 8 runs (2 to 8 atoms): 4 to 29 s each on 8 vCPUs (AMD EPYC).", "a search for single sites' forms with the learned potential PET-OMat-S 1.0, which only proposes structures, 2 runs (192 atoms): 141 to 145 s each on 4 vCPUs (AMD EPYC).", "r²SCAN relaxations of one site, in our DFT code, 2 runs (192 atoms): 152 to 175 s each on 8 vCPUs (AMD EPYC).", "a search for forms and paths with the learned potential PET-OMat-S 1.0, which only proposes structures, 2 runs (193 atoms): 5,772 to 5,915 s each on 8 vCPUs (AMD EPYC).", "a stretch of the search for the lowest path, which is many r²SCAN relaxations and elastic bands, in our DFT code, 3 runs (193 atoms): 266 to 3,854 s each on 16 vCPUs (AMD EPYC)."]}